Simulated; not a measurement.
{"formula": "Ag3TaS4", "space_group": "P-43m", "property": "point defect", "of": {"defect": "Ag vacancy"}, "method": {"name": "HSE06 supercell at one k-point, with the atoms held where r²SCAN+rVV10 left them after a search in PBEsol, and corrected for its size", "program": "VASP 6.6.1, with our DFT code for the band gap and the permittivities, and pydefect 0.10.1 for the correction"}, "notes": ["Charges from +1 to −1 were calculated, in a supercell of 48 atoms whose images lie 10.4 Å apart. There, at one mean-value k-point, away from Γ, VASP relaxed five defect structures with PBEsol, and then, with r²SCAN+rVV10, the best at each charge that the defect held. A relaxation stops, often at its first step in the second functional, once it is predicted to gain under 4 meV more in the first or 8 meV in the second, and that gain is counted. One that runs out of steps may have up to 50 meV left. The size correction (after Kumagai and Oba) uses a static permittivity of 4.9.", "The remaining notes are on the crystal's structure and ground state.", "r²SCAN+rVV10 puts Cu's and Ag's filled d levels too high, so such a compound's gap is typically 0.6 to 1.1 eV too narrow, and can close."], "caution": "Some of these results are doubtful; see the notes after them.", "structure": {"cell": {"a": 6.015}, "sites": [["Ag", "3c", 0, 0.5, 0.5], ["Ta", "1b", 0.5, 0.5, 0.5], ["S", "4e", 0.2762, 0.2762, 0.2762]], "relaxed_in": "r²SCAN+rVV10", "starting_structure": "a calculated one, made by putting other elements into a structure from the Materials Project or the Crystallography Open Database and relaxing it with the learned potential PET-OMat"}, "values": {"host_band_gap_eV": 2.78, "stable_charges": [0, -1], "transition_levels": [{"charges": "0/-1", "above_valence_band_eV": null, "below_conduction_band_eV": null}]}, "ground_state": {"method": "r²SCAN+rVV10", "program": "our DFT code", "energy_above_hull_meV_per_atom": 34, "magnetic_order": "none"}, "notes_on_the_results": {"notes": ["VASP then ran HSE06 on three of the defect's structures and on the perfect cell, with the atoms held. Those are the states that were stable in r²SCAN or might become so, and the hybrid hasn't tested any other charge. The valence-band top is the perfect cell's highest level, moved by r²SCAN's step from its k-point to the true top, and the gap of 2.8 eV is HSE06's by our DFT code. These values leave out spin–orbit coupling, which narrows the ground state's gap by 0.05 eV.", "A carrier is widely spread in the hybrid. In so small a cell its exchange with itself and the size correction then make its level too deep, so that isn't settled. In our tests such acceptors came out 0.15 to 0.35 eV deeper than measured.", "As the Fermi level rises through the gap, the defect's charge goes from 0 to −1. (0/−1) isn't settled, and came out 0.45 eV above the valence-band top and 2.33 eV below the conduction-band bottom. No positive state was found to be stable in the gap (though the crossing (+1/0) lies only 0.08 eV inside the valence band).", "Counting from the valence-band top, the study from r²SCAN+rVV10's energies, in the same gap, has (0/−1) at 0.30 eV.", "At a charge of −1, its 4 nearest S (at first 2.53 Å away) move about 0.1 Å inwards, and its 2 nearest Ta (at first 3.01 Å away) move by under 0.05 Å on average. At a charge of 0, with one unpaired electron, its 4 nearest S (at first 2.53 Å away) move about 0.1 Å inwards, and its 2 nearest Ta (at first 3.01 Å away) move by under 0.05 Å on average.", "At a charge of 0 a carrier has a wide orbital, which in so small a cell gains up to 0.10 eV too much by exchange with itself, so it may be bound that much less.", "HSE06 often makes so wide a gap too narrow, by a few tenths of an eV or, in the widest, by over 2 eV, so levels may lie further from one edge or both than is given, and one just inside the true gap may be missed."], "on_the_method": {"known_error": "This sort of defect wasn't checked systematically, but donors' levels deeper than 0.1 eV were 0.3 eV from measured ones on average, and anion vacancies' 0.5 eV."}}, "run_times": {"this_property": ["Our DFT code, r²SCAN single point, 2 runs (8 atoms): 7 s (54 k-points) and 8 s (256 k-points) on 4 vCPUs (AMD EPYC).", "Our DFT code, r²SCAN single point with band energies, 3 runs (8 atoms, 54 k-points): from 7 s (bands at 6 k-points) to 11 s (bands at 4 k-points) on 4 vCPUs, summing to 26 s.", "Our DFT code, HSE06 single point with band energies (8 atoms, 54 k-points, bands at 2 k-points): 42 s on 16 vCPUs (AMD EPYC).", "Our DFT code, r²SCAN single point with band energies (8 atoms, 5×5×5 k-mesh, bands at 4 k-points): 6 s on 4 vCPUs (AMD EPYC).", "Our DFT code, r²SCAN DFPT Γ-point phonons, permittivity and Born charges with their ground state (8 atoms, 5×5×5 k-mesh, further k-points of its own for the field's response): 24 s on 16 vCPUs (AMD EPYC).", "pydefect, finite-size charge corrections, 8 runs: 2 to 3 s each on 4 vCPUs, summing to 19 s.", "Its runs, timed or not, include those on the perfect crystal, and the semilocal search for the defect's structures."]}}